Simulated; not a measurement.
{"material": "amorphous Si₆₈Ge₁₇Al₁₅ oxide", "family": "silicate glasses and oxynitrides", "design": {"base": "Si", "second": "Ge", "second_percent": 17, "third": "Al", "third_percent": 15, "fourth": null, "fourth_percent": 0, "nitrogen": 0}, "nominal_atomic_percent": {"Al": 5.13, "Ge": 5.81, "O": 65.81, "Si": 23.25}, "method": "One cell of this glass, which learned potentials quenched from the melt and DFT then relaxed. One cell's values scatter about the glass's. Springs kept the hot anions from pairing. So fast a quench leaves more disorder than a real glass has, and the composition may really crystallise or unmix. VASP then calculated the cells in r²SCAN+rVV10 at one k-point, without spin. A cell counts as relaxed if no force is over 0.15 eV/Å. A learned potential proposes how the ions follow a strain or a field, and directions in which it slides are pinned. That can leave one cell's modulus a fifth too high. The moduli are Voigt's averages, an upper bound. Neighbours are counted within 1.32 times the cation's usual distance to its three nearest anions, and their means are over the cations. The mean bond length averages each kind of bond's median. The formation energy is from the elements' crystals and molecules, whose runs had their own cutoff and k-meshes, with no correction. The electrons' responses are plain r²SCAN's. The spectrum is of independent electrons on a finer mesh, with the empty bands raised by HSE06's shift. Tauc's line is fitted where α is 30,000 to 100,000 per cm, and no gap is given where it ends well below the cells' lowest transitions. The index is at 633 nm, from ε∞ in a finite field, with that spectrum's dispersion.", "check_against_measurements": {"summary": "Against measurements on dense films and bulk glasses of oxides and oxynitrides, this method's mean error, and its root-mean-square error in a change, were: density 1% low and 5% (45 cases); Young's modulus 18% low and 21% (29 cases); index 1% high and 3% (34 cases); dielectric constant κ 3% low and 37% (76 cases); Tauc gap 13% low and 23% (31 cases, and 1 with no value). Over amorphous materials of all sorts, they were 1% high and 2% for 50 bond lengths, and 1% high and 13% for 53 coordination numbers. No formation energy or thermal conductivity was compared.", "properties": {"density": {"bar": "met", "least_change_taken_as_resolved": "12%"}, "Young's modulus": {"bar": "missed, with an error in a change of 21% (23% among films), against a bar of 11% and 64% for predicting no change", "least_change_taken_as_resolved": "26%"}, "refractive index": {"bar": "missed, with an error in a change of 4.1% among films, against a bar of 3.5% and 19% for predicting no change", "least_change_taken_as_resolved": "7%"}, "dielectric constant κ": {"bar": "missed, with an error in a change of 37% (45% among films), against a bar of 15% and 90% for predicting no change", "least_change_taken_as_resolved": "57%"}, "Tauc gap": {"bar": "missed, with an error in a change of 23%, against a bar of 9% and 39% for predicting no change", "least_change_taken_as_resolved": "26%"}, "mean bond length": {"bar": "missed, with an error in a change of 2.7% among films, against a bar of 2% and 22% for predicting no change", "least_change_taken_as_resolved": "4%"}, "mean coordination number": {"bar": "missed, with an error in a change of 13% (15% among films), against a bar of 10% and 69% for predicting no change", "least_change_taken_as_resolved": "17%"}}}, "atoms_in_the_cell": {"Al": 6, "Ge": 6, "O": 67, "Si": 23}, "density_g_per_cm3": 2.477, "mean_coordination": 3.914, "mean_bond_length_angstrom": 1.658, "formation_energy_ev_per_atom": -2.702, "failures": ["It gave no elastic constants. The run was lost."], "structure_from_the_learned_potential": {"cubic_cell_side_angstrom": 11.617, "positions_angstrom": {"Al": [[10.419, 1.518, 9.913], [6.304, 10.421, 7.346], [1.099, 0.197, 5.394], [10.478, 7.864, 2.687], [5.255, 5.469, 7.715], [7.998, 4.208, 0.942]], "Ge": [[7.1, 3.704, 4.867], [0.387, 3.294, 5.734], [7.841, 0.552, 5.166], [9.385, 2.35, 7.212], [0.636, 2.584, 3.216], [7.83, 8.475, 11.372]], "O": [[1.315, 1.974, 4.848], [3.995, 4.396, 10.674], [4.976, 2.21, 0.02], [6.538, 11.584, 6.125], [2.744, 0.836, 0.366], [4.509, 0.227, 10.011], [9.754, 0.475, 11.362], [4.395, 6.334, 8.922], [10.945, 3.174, 7.081], [8.705, 2.6, 1.179], [11.542, 10.042, 11.439], [1.883, 8.741, 3.691], [1.667, 4.35, 6.165], [7.318, 7.193, 0.772], [11.273, 11.518, 4.501], [8.279, 7.928, 9.781], [0.846, 1.232, 2.155], [9.271, 1.167, 5.972], [3.329, 1.939, 2.73], [2.712, 10.961, 2.547], [0.307, 9.806, 8.037], [9.943, 8.262, 7.667], [6.516, 9.804, 2.337], [7.215, 2.02, 4.366], [0.925, 0.544, 7.06], [6.459, 4.268, 0.149], [9.154, 5.015, 11.555], [7.535, 0.26, 1.09], [6.618, 9.763, 11.285], [8.836, 7.383, 2.943], [8.742, 4.482, 8.974], [2.526, 10.879, 5.108], [10.91, 5.673, 9.701], [0.412, 8.424, 5.823], [1.932, 5.551, 9.643], [3.465, 6.864, 11.329], [4.414, 9.341, 3.867], [9.559, 10.174, 9.544], [6.152, 7.337, 3.108], [11.545, 6.96, 3.742], [10.609, 3.149, 10.371], [3.832, 9.325, 10.467], [6.968, 5.953, 7.307], [9.106, 9.514, 0.42], [3.497, 4.264, 4.168], [0.086, 0.457, 9.505], [4.822, 10.128, 8.096], [4.493, 8.518, 1.367], [2.267, 6.558, 4.997], [6.06, 3.955, 8.318], [2.016, 8.824, 0.715], [0.652, 7.08, 7.936], [11.195, 7.693, 1.106], [1.61, 3.84, 2.478], [4.231, 4.169, 1.641], [9.145, 1.573, 8.701], [4.173, 5.286, 6.387], [8.599, 10.925, 4.241], [0.699, 7.796, 10.365], [7.688, 9.581, 7.786], [9.859, 0.518, 2.37], [7.622, 5.121, 2.425], [2.406, 10.911, 8.899], [10.497, 9.576, 2.986], [5.01, 11.397, 0.922], [11.046, 3.434, 4.184], [8.155, 3.586, 6.677]], "Si": [[8.928, 1.042, 1.174], [7.508, 4.571, 7.956], [2.897, 9.98, 3.842], [2.923, 5.147, 5.434], [2.432, 0.794, 1.951], [1.105, 7.621, 4.568], [3.222, 3.586, 2.732], [8.871, 8.97, 8.653], [10.102, 10.99, 3.545], [9.859, 4.564, 10.205], [6.453, 10.702, 0.998], [3.47, 5.81, 10.105], [0.918, 11.268, 8.394], [7.513, 6.741, 2.363], [3.88, 10.493, 9.341], [4.302, 0.789, 11.493], [4.957, 3.809, 0.198], [11.545, 8.405, 7.358], [10.038, 10.426, 11.068], [3.463, 8.409, 0.137], [0.638, 6.482, 9.44], [5.367, 8.703, 2.711], [0.522, 8.544, 0.169]]}}, "structure_relaxed_by_dft": {"cubic_cell_side_angstrom": 11.578, "positions_angstrom": {"Al": [[10.371, 1.512, 9.922], [6.228, 10.4, 7.32], [1.103, 0.214, 5.393], [10.487, 7.792, 2.62], [5.269, 5.476, 7.712], [8.031, 4.188, 0.914]], "Ge": [[7.072, 3.641, 4.826], [0.343, 3.262, 5.721], [7.815, 0.501, 5.162], [9.34, 2.263, 7.222], [0.586, 2.613, 3.18], [7.782, 8.477, 11.308]], "O": [[1.267, 1.961, 4.809], [4.011, 4.402, 10.624], [4.985, 2.213, 0.001], [6.462, 11.564, 6.102], [2.724, 0.863, 0.354], [4.462, 0.232, 9.96], [9.736, 0.465, 11.356], [4.532, 6.392, 8.967], [10.87, 3.14, 7.079], [8.727, 2.602, 1.178], [11.525, 10.019, 11.418], [1.852, 8.72, 3.66], [1.604, 4.352, 6.13], [7.274, 7.196, 0.76], [11.25, 11.363, 4.519], [8.217, 7.891, 9.724], [0.805, 1.249, 2.124], [9.26, 1.048, 6.006], [3.285, 1.947, 2.736], [2.677, 10.938, 2.536], [0.258, 9.813, 7.873], [9.858, 8.227, 7.61], [6.508, 9.792, 2.348], [7.284, 1.967, 4.3], [0.937, 0.608, 7.052], [6.439, 4.307, 0.224], [9.145, 5.032, 11.479], [7.508, 0.285, 1.105], [6.584, 9.764, 11.245], [8.85, 7.301, 2.906], [8.779, 4.524, 8.918], [2.498, 10.82, 5.116], [10.97, 5.663, 9.672], [0.283, 8.342, 5.706], [2.028, 5.613, 9.49], [3.454, 6.835, 11.334], [4.388, 9.318, 3.874], [9.543, 10.116, 9.513], [6.159, 7.331, 3.136], [11.57, 6.865, 3.634], [10.619, 3.148, 10.343], [3.813, 9.295, 10.463], [6.966, 5.87, 7.187], [9.091, 9.456, 0.419], [3.495, 4.255, 4.187], [0.041, 0.426, 9.476], [4.761, 10.063, 8.065], [4.505, 8.489, 1.388], [2.289, 6.554, 5.006], [6.078, 3.998, 8.427], [2.021, 8.789, 0.759], [0.64, 7.095, 7.848], [11.181, 7.632, 1.04], [1.588, 3.876, 2.484], [4.198, 4.165, 1.641], [9.069, 1.567, 8.751], [4.114, 5.239, 6.466], [8.561, 10.796, 4.264], [0.761, 7.821, 10.278], [7.63, 9.604, 7.766], [9.815, 0.501, 2.418], [7.626, 5.122, 2.386], [2.341, 10.813, 8.895], [10.436, 9.491, 2.97], [4.975, 11.38, 0.932], [10.951, 3.438, 4.176], [8.067, 3.463, 6.699]], "Si": [[8.915, 1.035, 1.198], [7.529, 4.533, 7.922], [2.875, 9.958, 3.822], [2.898, 5.119, 5.453], [2.395, 0.812, 1.937], [1.119, 7.574, 4.531], [3.192, 3.59, 2.748], [8.809, 8.951, 8.608], [10.045, 10.913, 3.561], [9.895, 4.57, 10.144], [6.421, 10.695, 1.007], [3.523, 5.837, 10.076], [0.887, 11.236, 8.351], [7.467, 6.745, 2.327], [3.835, 10.446, 9.32], [4.278, 0.799, 11.446], [4.928, 3.8, 0.217], [11.444, 8.388, 7.264], [10.017, 10.387, 11.033], [3.468, 8.384, 0.171], [0.7, 6.507, 9.348], [5.36, 8.698, 2.732], [0.56, 8.53, 0.134]]}}, "run_times": ["melt and quench on the learned potential PET-MAD-S 1.6 (with VASP's single points, to correct its pressure), 6 runs (97 to 102 atoms): 6,346 to 8,531 s each on 4 vCPUs (AMD EPYC).", "r²SCAN+rVV10 relaxation in VASP, 6 runs (97 to 102 atoms): 377 to 26,385 s each on 16 vCPUs (AMD EPYC, Intel Xeon).", "r²SCAN response to a field in VASP, 4 runs (97 to 102 atoms): 741 to 1,053 s each on 16 vCPUs (AMD EPYC, Intel Xeon).", "r²SCAN+rVV10 force constants in VASP, 4 runs (97 to 102 atoms): 602 to 1,465 s each on 16 vCPUs (AMD EPYC, Intel Xeon).", "r²SCAN+rVV10 elastic constants in VASP, 5 runs (97 to 102 atoms): 1,114 to 2,651 s each on 16 vCPUs (AMD EPYC, Intel Xeon).", "HSE06 levels in VASP, 4 runs (97 to 102 atoms): 105 to 185 s each on 16 vCPUs (AMD EPYC, Intel Xeon).", "r²SCAN optical spectrum in VASP, 4 runs (97 to 102 atoms): 299 to 505 s each on 16 vCPUs (AMD EPYC, Intel Xeon).", "r²SCAN response to a field in VASP (again, by damped steps, as the Born charges had missed their sum rule) (99 atoms): 1,381 s on 16 vCPUs (AMD EPYC).", "r²SCAN+rVV10 elastic constants in VASP, with no result as it passed its time limit: 39,604 s on 16 vCPUs (AMD EPYC)."]}